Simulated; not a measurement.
{"formula": "NaAgFeCl5", "space_group": "C2/c", "property": "Bader charges", "method": {"name": "r²SCAN+U+rVV10 (U = 2.5 eV on Fe), with Bader's analysis of the density", "program": "our DFT code", "known_error": "In our tests on over 100 crystals, our DFT code's and VASP's mean charges of an element differed by 0.01 e in the median, and by about 0.3 e at most, in perchlorates, where our DFT code's match a calculation with all the electrons."}, "notes": ["Sites are numbered by element in the order of the structure's list, and are given only where an element's atoms differ by 0.05 e or more.", "A Bader charge is not an oxidation state: in a salt it's usually smaller, and in an alloy it also counts how the atoms share the space.", "Our own script averages the atoms' charges, and gives any maximum of the density on a bond between two like atoms of a non-metal or metalloid to those atoms.", "The remaining notes are on the crystal's structure and ground state.", "In our tests on five chlorides and bromides, the gap in r²SCAN with a U was up to 1.5 eV too narrow.", "r²SCAN+U+rVV10 can choose the wrong magnetic order, or give one to a crystal that really has none."], "structure": {"cell": {"a": 9.305, "b": 10.497, "c": 9.336, "beta": 115.14}, "sites": [["Na", "4a", 0, 0, 0], ["Ag", "4e", 0, 0.3446, 0.25], ["Fe", "4e", 0, 0.6583, 0.25], ["Cl", "4e", 0, 0.1139, 0.25], ["Cl", "8f", 0.1373, 0.2229, 0.6601], ["Cl", "8f", 0.1629, 0.4685, 0.9433]], "relaxed_in": "r²SCAN+U+rVV10 (U = 2.5 eV on Fe)", "starting_structure": "a calculated one from the Alexandria database"}, "values": {"mean_charges_e": {"Na": 0.88, "Ag": 0.62, "Fe": 1.6, "Cl": -0.62}, "charges_of_unlike_sites_e": {"Cl1": -0.7, "Cl2": -0.61, "Cl3": -0.6}, "mean_basin_volumes_Å3": {"Na": 9.4, "Ag": 23.2, "Fe": 11.3, "Cl": 32.4}}, "ground_state": {"method": "r²SCAN+U+rVV10", "program": "our DFT code", "energy_above_hull_meV_per_atom": 71, "magnetic_order": "antiferromagnetic"}, "run_times": {"this_property": ["Our DFT code, r²SCAN+U+rVV10 single point with Bader charges (32 atoms, 48 k-points, spin-polarised): 1.7 min on 16 vCPUs (Intel Xeon)."]}}